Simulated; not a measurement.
{"formula": "W2MoSe2S4", "space_group": "P3m1", "property": "band gap", "method": {"name": "HSE06, without phonons or spin–orbit coupling, but for the values that name the coupling", "program": "dft", "known_error": "In our tests on 150 semiconductors to which it gave 1 to 4 eV, HSE06 missed the measured gap by 0.3 eV on average, and was up to about 1 eV too narrow in ionic ones."}, "notes": ["The change that spin–orbit coupling makes to the gap is from HSE06 made self-consistent with it.", "In our tests on 16 gaps under 4 eV, HSE06 with the coupling was 0.2 eV narrower than measured on average, and it can be 1 eV narrower in an ionic crystal."], "caution": "The crystal's structure or ground state is in some doubt; see the notes after the results.", "values": {"band_gap_eV": 1.01, "gap_type": "direct", "valence_top_at": "H", "conduction_bottom_at": "H", "least_direct_gap_eV": 1.01, "band_gap_with_spin_orbit_eV": 0.73, "least_direct_gap_with_spin_orbit_eV": 0.73}, "structure": {"cell": {"a": 3.212, "c": 19.63}, "sites": [["W", "1a", 0, 0, 0], ["W", "1b", "1/3", "2/3", 0.3276], ["Mo", "1a", 0, 0, 0.6541], ["Se", "1a", 0, 0, 0.2411], ["Se", "1a", 0, 0, 0.4141], ["S", "1b", "1/3", "2/3", 0.0789], ["S", "1b", "1/3", "2/3", 0.5755], ["S", "1b", "1/3", "2/3", 0.7327], ["S", "1b", "1/3", "2/3", 0.9211]], "relaxed_in": "r²SCAN+rVV10", "starting_structure": "a calculated one from the Alexandria database"}, "ground_state": {"method": "r²SCAN+rVV10", "program": "dft", "energy_above_hull_meV_per_atom": 41, "band_gap_eV": 0.75, "band_gap_with_spin_orbit_eV": 0.53, "magnetic_order": "none"}, "notes_on_the_results": {"notes": ["The conduction bands are as low at K, to within 0.01 eV.", "The remaining notes are on the crystal's structure and ground state.", "Another structure of this formula, one from the Materials Project in space group P-6m2, lies 6 meV per atom below the crystal."]}, "run_times": {"this_property": ["HSE06 single point with band energies, 2 runs (9 atoms, bands at 3 k-points): 19 s (25 k-points) and 1.8 min (144 k-points) on 16 vCPUs (Intel Xeon).", "HSE06 single point (9 atoms, 144 k-points): 42 s on 16 vCPUs (Intel Xeon).", "HSE06+SOC single point with band energies (9 atoms, 25 k-points, bands at 3 k-points): 4.4 min on 16 vCPUs (Intel Xeon).", "Together these used 1.9 vCPU-hours."]}}